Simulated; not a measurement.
{"formula": "HgMnTe2", "space_group": "R3m", "property": "magnetic ground state among collinear orders", "method": {"name": "r²SCAN+rVV10", "program": "dft", "known_error": "On metals of V to Ni other than oxides and halides in our tests, it told rightly whether a magnet has a net moment or is an antiferromagnet in 82 of 96, made strong magnets' net moments 14% too large on average, and gave moments to 13 of 22 that have no magnetic order. Its competing phases and elements may have used any of our builds. Put on one zero, their energies agreed within 0.13 meV per atom in nine of ten, but about one magnetic run in fifty ended in another state."}, "notes": ["The moments are spins alone, and a site's is that within a sphere whose radius is about 0.4 of its atom's shortest bond.", "A label such as Te1 counts that element's sites, in the structure's order.", "The values with spin–orbit coupling rest on a further run, with no atom moved and the spins started along c. All the others leave it out.", "The polarisation is averaged over about 0.1 eV.", "Moments that are too large can reverse the polarisation's sign, as they do in iron.", "In our tests, without rVV10, r²SCAN made most magnetic metals' net moments too large, a few by over half. A weak moment can be several times too large, and even a large one may not be real."], "caution": "Some of these results are doubtful; see the notes after them.", "structure": {"cell": {"a": 3.9, "c": 24.53}, "sites": [["Hg", "3a", 0, 0, 0], ["Mn", "3a", 0, 0, 0.1683], ["Te", "3a", 0, 0, 0.5636], ["Te", "3a", 0, 0, 0.7722]], "relaxed_in": "r²SCAN+rVV10", "starting_structure": "a calculated one from the Alexandria database"}, "values": {"magnetic_order": "ferromagnetic", "kind_of_order_is_decided_in_this_method": true, "net_moment_μB_per_formula_unit": 3.19, "magnetisation_T": 0.35, "site_moments_μB": {"Hg": -0.08, "Mn": 3.71, "Te1": -0.18, "Te2": -0.19}, "spin_polarisation_at_fermi_level_percent": 69, "with_spin_orbit": {"sizes_of_spin_moments_μB": {"Mn": 3.72, "Te": 0.17}, "net_spin_moment_μB_per_formula_unit": 3.26}, "without_it_on_the_same_k_points": {"sizes_of_spin_moments_μB": {"Mn": 3.7, "Te": 0.18}, "net_spin_moment_μB_per_formula_unit": 3.19}, "list_of_orders": [{"order": "parallel spins", "energy_meV_per_magnetic_atom": 0}, {"order": "spins opposed in none of the Mn–Mn pairs at 3.90 Å, none at 6.76 Å and half at 8.45 Å", "energy_meV_per_magnetic_atom": 14.6}, {"order": "spins opposed in none of the Mn–Mn pairs at 3.90 Å, none at 6.76 Å and all at 8.45 Å", "energy_meV_per_magnetic_atom": 26}, {"order": "spins opposed in 2/3 of the Mn–Mn pairs at 3.90 Å, 2/3 at 6.76 Å and 1/3 at 8.45 Å", "energy_meV_per_magnetic_atom": 82}]}, "ground_state": {"method": "r²SCAN+rVV10", "program": "dft", "energy_above_hull_meV_per_atom": 103}, "notes_on_the_results": {"notes": ["By their coarse meshes of k-points, the list's energies can be several meV off.", "The crystal's relaxation moved far from the starting structure.", "The crystal's strongest bonds, judged by their lengths, formed layers before its relaxation, and now form a three-dimensional network.", "Another structure of this formula, one built by analogy with a form of CdMnTe₂, in space group R3m too but with its atoms arranged differently, lies 80 meV per atom below the crystal.", "This is the lowest state found from nine collinear starts. The list's distances and energies, per Mn, are from rougher runs with fewer k-points, on the structure relaxed from parallel spins. With the two compared states relaxed and with the full k-points, the best other state (spins opposed in none of the pairs at 3.90 Å, none at 6.76 Å and all at 8.45 Å) lies 9.2 meV per Mn higher. The list leaves out further states, from +85 up.", "The best other state, which lay at +26 meV per Mn in the rougher runs, has relaxed into a structure that differs from the ground state's by a strain of up to 5.5% and shifts of up to 0.07 Å. A start with parallel spins that is relaxed from there reaches no clearly lower form."]}}